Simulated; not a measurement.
{"formula": "PtAlTe4", "space_group": "C2/m", "property": "orbital make-up of the electronic states", "method": {"name": "r²SCAN+rVV10, with Löwdin's projections of the states", "program": "our DFT code", "known_error": "In our tests on 61 crystals, our DFT code and VASP agreed within 0.05 eV on a centre and 1 point on a share nine times in ten, but another choice of orbitals often changes a share by 10 to 60% of itself, and typically moves a centre by 0.1 eV, or by 0.3 for an early metal's d and 0.7 for a metal's p."}, "notes": ["Our DFT code projects the states on free atoms' orbitals, made orthogonal by Löwdin's method, and our own script averages over energy, so counts and shares are approximate.", "A shell's centre is the mean energy of the middle 80% of its filled states, over all its element's atoms, and its marks are the means around their 10% and 90% points. Its count includes its share of the bonds, so a formally empty shell has one too.", "Energies are from the Fermi level, and states are counted down to −12 eV, or −17 for Al 3p, Te 5s and Te 5p. A shell may have gaps between its marks, so its centre is a mean and needn't be a level. Weight in a distant band can pull a mark far out, and the centre too.", "Densities of states are of both spins, and are converged to about 5%, except beside narrow peaks and in dips. Those at the Fermi level are averaged over about 0.1 eV, so beside a steep edge they take in its tail.", "The rest of the states lies in shells that aren't named, such as most elements' outer s, or in no orbital, as between the atoms. Most metals' empty p shells aren't projected on, so their neighbours' counts and shares take in part of that weight.", "These states are calculated without spin–orbit coupling, which would split Pt 5d and Te 5p."], "structure": {"cell": {"a": 13.124, "b": 4.047, "c": 6.921, "beta": 121.4}, "sites": [["Pt", "2a", 0, 0, 0], ["Al", "2d", 0, 0.5, 0.5], ["Te", "4i", 0.1316, 0, 0.4565], ["Te", "4i", 0.3732, 0, 0.0332]], "relaxed_in": "r²SCAN+rVV10", "starting_structure": "a calculated one from the Alexandria database"}, "values": {"filled_shells": {"Pt 5d": {"electrons_per_atom": 8.9, "centre_eV": -3.99, "lower_mark_eV": -5.6, "upper_mark_eV": -2.2}, "Al 3p": {"electrons_per_atom": 2.0, "centre_eV": null, "lower_mark_eV": null, "upper_mark_eV": -1.1}, "Te 5s": {"electrons_per_atom": 1.8, "centre_eV": -11.27, "lower_mark_eV": -12.6, "upper_mark_eV": -6.3}, "Te 5p": {"electrons_per_atom": 4.2, "centre_eV": -3.01, "lower_mark_eV": -5.8, "upper_mark_eV": -0.6}}, "states_at_the_fermi_level_per_eV_per_atom": 0.37, "mean_states_per_eV_per_atom_in_ranges_from_the_fermi_level": {"−1.5 to 0 eV": 0.6, "−0.3 to 0 eV": 0.56, "0 to 0.3 eV": 0.24, "0 to 1.5 eV": 0.31}, "shares_at_the_fermi_level_percent": {"Te 5p": 86, "Pt 5d": 5, "Al 3p": 4, "Te 5s": 2, "the rest": 4}, "states_at_the_fermi_level_per_eV_per_atom_of_its_element": {"Pt 5d": 0.1, "Al 3p": 0.079, "Te 5s": 0.011, "Te 5p": 0.48}}, "ground_state": {"method": "r²SCAN+rVV10", "program": "our DFT code", "energy_above_hull_meV_per_atom": 49, "magnetic_order": "none"}, "notes_on_the_results": {"notes": ["Part of Al 3p lies far down, among the s bands, which pull its lower mark down to −12.0 eV, and can pull its centre too, which comes out at −5.53 eV, so neither is given as a value.", "Within 1.5 eV of the Fermi level the density of states, per eV and atom and averaged over about 0.1 eV, is highest (0.72) at the lower end of that range. Within 1.5 eV of the Fermi level it is lowest (0.20) at +0.30 eV."]}, "run_times": {"this_property": ["Our DFT code, r²SCAN+rVV10 single point with density of states (6 atoms, 10×10×10 k-mesh, 19×19×19 k-mesh for the density of states): 70 s on 16 vCPUs (AMD EPYC)."]}}